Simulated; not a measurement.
{"material": "amorphous InLaO₃ on GaN", "family": "amorphous insulators on GaN and silicon carbide", "design": {"channel": "GaN", "host": "La", "guest": "In", "share": 0.5, "nitrogen": 0}, "what": "one cell of amorphous InLaO₃", "formula": "In20La20O60", "method": "Quenched from the melt with the learned potential PET-MAD, which also gave the vibrations, and relaxed with its cell in r²SCAN (our DFT code). The gap with vibrations is from one snapshot, so its difference from the gap at rest is noisy. A gap is at Γ. It passes over one filled level for every 20 anions, and up to as many empty ones that are spread over fewer than ten atoms. The optical permittivity is from r²SCAN in VASP.", "check_against_measurements": {"summary": "Barriers for holes were compared with 18 photoemission values from three groups, mostly of simple oxides on GaN. A change of insulator within one group's values was 0.63 eV off, against 1.03 eV for predicting no change, but among the metal oxides alone it was hardly better than predicting no change. Barriers for electrons failed the same check (1.6 eV off, no better than no change), and oxynitrides, the interface's own dipole and the other properties are unchecked.", "properties": {"barrier for holes": {"bar": "missed, with an error in a change of 0.63 eV, where 0.5 was allowed and predicting no change gives 1.03", "least_change_taken_as_resolved": "0.65 eV"}}, "failed": {"barrier for electrons": "an error in a change of 1.63 eV, against a bar of 0.50 and 1.60 for predicting no change"}}, "known_limit": "Against 12 measured cases on GaN and SiC, ten of this method's conduction edges were within about 0.8 eV, as often high as low. MgO's was about 3 eV too low, and that of an oxide of Al and Ti 1.5 eV too high. So a change in the barrier for electrons between insulators was no better than predicting none.", "caveats": ["By our own rule, a cell is partly crystallised if its cations' strongest Bragg peak is over half a perfect crystal's. Glassy ones have 0.15 to 0.4 of it, and some lie between.", "The hybrid's gaps of these glasses can miss those of real films by about 2 eV either way. Silica's is 9.9 eV against a measured 8.9 (Afanas'ev and Stesmans, 2000), and MgO's barriers on GaN are 2.3 eV for holes and 0.1 for electrons, against a measured 1.2 and 2.8 (Supardan and colleagues, 2019)."], "quench_ps": 14.7, "partly_crystallised": false, "density_g_cm3": 6.416, "optical_permittivity_zz": 4.192, "gap_ev": {"r2scan": 2.46, "hse06": 3.386, "dielectric_dependent_pbe0": 4.015, "dielectric_dependent_pbe0_with_vibrations": 3.908}, "cations": {"In": {"anions_around": 5.35, "median_bond_angstrom": 2.144}, "La": {"anions_around": 6.65, "median_bond_angstrom": 2.476}}, "largest_force_left_ev_angstrom": 0.026, "structure_from_learned_potential": {"lattice_angstrom": [[11.646, 0.0, 0.0], [0.0, 11.646, 0.0], [0.0, 0.0, 11.646]], "sites_fractional": [["O", 0.8363, 0.7644, 0.6911], ["In", 0.4421, 0.0739, 0.6791], ["In", 0.1596, 0.0986, 0.691], ["O", 0.9338, 0.4519, 0.9112], ["In", 0.6818, 0.8515, 0.7118], ["O", 0.4272, 0.648, 0.0873], ["La", 0.2335, 0.8484, 0.5583], ["In", 0.3194, 0.0694, 0.3828], ["O", 0.5513, 0.2129, 0.6519], ["La", 0.4927, 0.9268, 0.1135], ["La", 0.0428, 0.5594, 0.0707], ["O", 0.9826, 0.3315, 0.5143], ["O", 0.8082, 0.1889, 0.7368], ["O", 0.0537, 0.1023, 0.0914], ["O", 0.7437, 0.2826, 0.2119], ["In", 0.5694, 0.694, 0.9699], ["O", 0.1098, 0.003, 0.8654], ["O", 0.9448, 0.5509, 0.6703], ["In", 0.0865, 0.2304, 0.4031], ["O", 0.2065, 0.5826, 0.9359], ["O", 0.2311, 0.913, 0.3475], ["In", 0.0843, 0.586, 0.7965], ["O", 0.4159, 0.9925, 0.5194], ["O", 0.4607, 0.0496, 0.2749], ["O", 0.6079, 0.7317, 0.5951], ["O", 0.2352, 0.2016, 0.2811], ["O", 0.271, 0.9114, 0.0565], ["O", 0.9428, 0.7974, 0.4361], ["O", 0.4579, 0.3382, 0.1692], ["La", 0.9288, 0.3434, 0.71], ["La", 0.0957, 0.538, 0.517], ["La", 0.1117, 0.9276, 0.1831], ["O", 0.9786, 0.6896, 0.912], ["O", 0.1524, 0.4385, 0.7154], ["O", 0.6843, 0.47, 0.7169], ["O", 0.4761, 0.7889, 0.2923], ["La", 0.3128, 0.7681, 0.8674], ["O", 0.2447, 0.225, 0.9853], ["In", 0.775, 0.8748, 0.0235], ["La", 0.6804, 0.1168, 0.8905], ["O", 0.7194, 0.2537, 0.4668], ["O", 0.0557, 0.9697, 0.6162], ["O", 0.7634, 0.966, 0.5595], ["La", 0.986, 0.8584, 0.7829], ["In", 0.3374, 0.5079, 0.0402], ["O", 0.6755, 0.0197, 0.0683], ["La", 0.2919, 0.705, 0.2815], ["La", 0.5842, 0.6199, 0.2595], ["In", 0.9283, 0.9645, 0.4833], ["O", 0.8565, 0.9774, 0.8922], ["La", 0.7783, 0.3851, 0.0436], ["La", 0.8093, 0.6034, 0.829], ["O", 0.4755, 0.8434, 0.9332], ["In", 0.2734, 0.045, 0.9375], ["O", 0.2098, 0.1526, 0.5177], ["O", 0.4494, 0.0875, 0.9693], ["La", 0.8523, 0.3911, 0.3531], ["La", 0.8869, 0.7236, 0.2597], ["O", 0.7002, 0.0409, 0.3226], ["O", 0.3023, 0.9944, 0.7584], ["O", 0.3082, 0.2235, 0.7138], ["O", 0.4732, 0.6117, 0.831], ["La", 0.7989, 0.6583, 0.5235], ["In", 0.5536, 0.4455, 0.8413], ["O", 0.9051, 0.8971, 0.1487], ["O", 0.7089, 0.7789, 0.8799], ["In", 0.1405, 0.2544, 0.1368], ["O", 0.0046, 0.299, 0.2464], ["In", 0.4414, 0.2545, 0.0171], ["In", 0.333, 0.3786, 0.2985], ["La", 0.8476, 0.1022, 0.1958], ["In", 0.2267, 0.3299, 0.8339], ["In", 0.3159, 0.3208, 0.5634], ["In", 0.7089, 0.132, 0.6014], ["O", 0.4203, 0.4667, 0.6259], ["O", 0.4038, 0.5435, 0.3134], ["O", 0.6623, 0.7619, 0.116], ["O", 0.6035, 0.005, 0.7306], ["In", 0.466, 0.637, 0.6509], ["O", 0.3858, 0.3943, 0.909], ["O", 0.143, 0.7392, 0.7226], ["La", 0.5942, 0.3903, 0.5486], ["O", 0.6872, 0.5057, 0.4132], ["O", 0.3708, 0.7775, 0.6758], ["O", 0.0699, 0.2211, 0.796], ["O", 0.2089, 0.3894, 0.436], ["In", 0.9793, 0.1146, 0.9231], ["O", 0.2132, 0.43, 0.1472], ["O", 0.8449, 0.2023, 0.9978], ["O", 0.9876, 0.0755, 0.3588], ["O", 0.7109, 0.7441, 0.3618], ["La", 0.5914, 0.9025, 0.4136], ["O", 0.6044, 0.2995, 0.9394], ["O", 0.2243, 0.6795, 0.4623], ["La", 0.5836, 0.2051, 0.3033], ["O", 0.9388, 0.5652, 0.4037], ["O", 0.0958, 0.716, 0.1881], ["O", 0.8655, 0.5324, 0.1653], ["O", 0.4361, 0.2889, 0.4298], ["O", 0.6614, 0.536, 0.9657]]}, "structure_after_r2scan": {"lattice_angstrom": [[11.446, -0.239, -0.77], [-0.239, 11.68, 0.532], [-0.77, 0.532, 11.761]], "sites_fractional": [["O", 0.8254, 0.7606, 0.6877], ["In", 0.4109, 0.0201, 0.6582], ["In", 0.1234, 0.1422, 0.6489], ["O", 0.9264, 0.4609, 0.9457], ["In", 0.671, 0.8494, 0.6981], ["O", 0.4525, 0.6384, 0.08], ["La", 0.1623, 0.8579, 0.5358], ["In", 0.3446, 0.0517, 0.3691], ["O", 0.4976, 0.1938, 0.6652], ["La", 0.503, 0.9206, 0.1067], ["La", 0.0475, 0.5614, 0.0857], ["O", 0.0272, 0.2746, 0.5181], ["O", 0.745, 0.2285, 0.7104], ["O", 0.0445, 0.1071, 0.1007], ["O", 0.7531, 0.2737, 0.2182], ["In", 0.5696, 0.6948, 0.9613], ["O", 0.0935, 0.9754, 0.9276], ["O", 0.9156, 0.5433, 0.701], ["In", 0.1161, 0.2121, 0.3886], ["O", 0.2065, 0.6107, 0.9489], ["O", 0.2438, 0.8992, 0.3457], ["In", 0.07, 0.6047, 0.8074], ["O", 0.4954, 0.0299, 0.4968], ["O", 0.475, 0.0404, 0.2586], ["O", 0.5742, 0.7464, 0.5778], ["O", 0.2563, 0.1965, 0.277], ["O", 0.2938, 0.899, 0.0482], ["O", 0.9614, 0.8118, 0.448], ["O", 0.466, 0.3487, 0.167], ["La", 0.8959, 0.3477, 0.7765], ["La", 0.1473, 0.4732, 0.5541], ["La", 0.1249, 0.9145, 0.1433], ["O", 0.9797, 0.7016, 0.9162], ["O", 0.1198, 0.4529, 0.7546], ["O", 0.6902, 0.4609, 0.7427], ["O", 0.4796, 0.7784, 0.2817], ["La", 0.3069, 0.7861, 0.8573], ["O", 0.243, 0.2177, 0.9942], ["In", 0.7714, 0.8832, 0.0075], ["La", 0.6481, 0.1326, 0.8727], ["O", 0.7161, 0.2426, 0.4706], ["O", 0.0273, 0.9922, 0.612], ["O", 0.7529, 0.9677, 0.5723], ["La", 0.9728, 0.8784, 0.7801], ["In", 0.3417, 0.5081, 0.0355], ["O", 0.689, 0.0234, 0.0588], ["La", 0.2983, 0.699, 0.318], ["La", 0.5894, 0.615, 0.2597], ["In", 0.8922, 0.9792, 0.4653], ["O", 0.8374, 0.9887, 0.8708], ["La", 0.7675, 0.3868, 0.0491], ["La", 0.7965, 0.6118, 0.8368], ["O", 0.4836, 0.8528, 0.9263], ["In", 0.2676, 0.0492, 0.9312], ["O", 0.2567, 0.1069, 0.5159], ["O", 0.4477, 0.0977, 0.9713], ["La", 0.8751, 0.3817, 0.3672], ["La", 0.8887, 0.7256, 0.2573], ["O", 0.7454, 0.0213, 0.3338], ["O", 0.2639, 0.0265, 0.7575], ["O", 0.2418, 0.2828, 0.6765], ["O", 0.4483, 0.6336, 0.808], ["La", 0.8426, 0.6502, 0.5297], ["In", 0.5258, 0.4582, 0.8172], ["O", 0.9165, 0.8926, 0.1376], ["O", 0.7041, 0.7811, 0.8721], ["In", 0.1411, 0.2567, 0.1307], ["O", 0.0155, 0.301, 0.2374], ["In", 0.4438, 0.2596, 0.0227], ["In", 0.3478, 0.3748, 0.2959], ["La", 0.8601, 0.1012, 0.1902], ["In", 0.2134, 0.3212, 0.8366], ["In", 0.3657, 0.2856, 0.5637], ["In", 0.6594, 0.1146, 0.5953], ["O", 0.4419, 0.4642, 0.6364], ["O", 0.4096, 0.5426, 0.314], ["O", 0.6837, 0.7558, 0.1134], ["O", 0.5913, 0.9944, 0.7303], ["In", 0.4206, 0.667, 0.6282], ["O", 0.3727, 0.4027, 0.9083], ["O", 0.1211, 0.7576, 0.7168], ["La", 0.6254, 0.388, 0.5651], ["O", 0.7224, 0.4954, 0.4284], ["O", 0.3514, 0.8424, 0.6551], ["O", 0.053, 0.206, 0.7991], ["O", 0.237, 0.3652, 0.431], ["In", 0.9695, 0.1065, 0.9282], ["O", 0.2188, 0.4265, 0.1385], ["O", 0.842, 0.2251, 0.9584], ["O", 0.0048, 0.0658, 0.357], ["O", 0.7255, 0.7385, 0.3636], ["La", 0.6034, 0.8863, 0.4081], ["O", 0.5909, 0.3066, 0.9347], ["O", 0.2629, 0.6587, 0.5123], ["La", 0.5936, 0.2021, 0.3091], ["O", 0.981, 0.5412, 0.4456], ["O", 0.1014, 0.7131, 0.2052], ["O", 0.8714, 0.5354, 0.1841], ["O", 0.4732, 0.299, 0.4262], ["O", 0.645, 0.5359, 0.9573]]}, "run_times": ["r²SCAN and HSE06 on the channel's crystal in our DFT code (4 atoms): 11 s on 16 vCPUs (Intel Xeon).", "melt, quench and vibrations of the glass with PET-MAD, 6 runs (100 atoms): 862 to 1,964 s each on 4 vCPUs (AMD EPYC, Intel Xeon).", "r²SCAN relaxation of the glass in our DFT code, 6 runs (100 atoms): 172 to 938 s each on 16 vCPUs (AMD EPYC, Intel Xeon).", "levels of the glass in our DFT code, once with HSE06 and twice with dielectric-dependent PBE0, 6 runs (100 atoms): 306 to 519 s each on 16 vCPUs (AMD EPYC, Intel Xeon).", "melt and quench of the insulator on the channel with PET-MAD, 10 runs (282 atoms): 583 to 1,349 s each on 16 vCPUs (AMD EPYC, Intel Xeon).", "r²SCAN relaxation of the stack in our DFT code, 10 runs (372 atoms): 438 to 1,055 s each on 16 vCPUs (AMD EPYC, Intel Xeon)."]}